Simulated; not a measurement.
{"formula": "K3Sm(BO3)2", "space_group": "Pnma", "property": "band gap", "method": {"name": "HSE06, without phonons or spin–orbit coupling", "program": "our DFT code", "known_error": "In our tests on crystals other than halides to which it gave 4 to 6 eV, HSE06 missed 14 measured band gaps by 0.4 eV on average, nearly always too narrow, and 28 edges of absorption by as much, either way."}, "notes": ["Real 4f levels can lie within the gap, and absorb light below it.", "The remaining notes are on the crystal's structure and ground state.", "Sm is calculated as trivalent, with its 4f electrons held in the core, so their moment and levels are left out. Its PAW file is pslibrary's, regenerated with an added f projector that was set by agreement with VASP.", "Sm's empty 4f level may really lie below the conduction band, and narrow the gap."], "caution": "The crystal's structure or ground state is in some doubt; see the notes after the results.", "values": {"band_gap_eV": 5.15, "gap_type": "direct", "valence_top_at": "Γ", "conduction_bottom_at": "Γ", "least_direct_gap_eV": 5.15}, "structure": {"cell": {"a": 8.982, "b": 7.129, "c": 11.149}, "sites": [["K", "4c", 0.0609, 0.25, 0.1323], ["K", "8d", 0.1967, 0.0035, 0.4038], ["Sm", "4c", 0.1278, 0.25, 0.6699], ["B", "4c", 0.4106, 0.25, 0.1156], ["B", "4c", 0.4392, 0.25, 0.6252], ["O", "4c", 0.0908, 0.25, 0.8859], ["O", "4c", 0.34, 0.25, 0.5323], ["O", "4c", 0.3804, 0.25, 0.7419], ["O", "4c", 0.4911, 0.25, 0.0094], ["O", "8d", 0.1285, 0.5813, 0.669]], "relaxed_in": "r²SCAN", "starting_structure": "a calculated one from the Materials Project"}, "ground_state": {"method": "r²SCAN", "program": "our DFT code", "energy_above_hull_meV_per_atom": 0, "band_gap_eV": 4.12, "magnetic_order_without_4f_moments": "none"}, "notes_on_the_results": {"notes": ["The remaining notes are on the crystal's structure and ground state.", "Learned potentials relaxed some other structures of this formula and put them higher, and DFT didn't calculate them, so one may still be lower."]}, "run_times": {"this_property": ["Our DFT code, HSE06 single point with band energies (48 atoms, 8 k-points, bands at 4 k-points): 3.6 min on 32 vCPUs (AMD EPYC)."]}}